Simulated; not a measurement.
{"formula": "GeSiS4", "space_group": "I-4", "property": "surface energy and band edges", "of": {"face": "(1 1 0)", "termination": "half a plane of Ge, with S at 0.14 Å beneath it as cut"}, "method": {"name": "r²SCAN on a slab, with HSE06 for the band edges that are marked so", "program": "dft", "known_error": "In our tests on ten faces, ionisation energies were on average 0.4 eV off in HSE06 and 0.8 in r²SCAN, and up to 1.1 and 1.7 too low (MgO), and seven faces' affinities 0.3 and 0.4 eV off on average, and up to 0.9 and 1.2; the surface energy is untested."}, "notes": ["The band edges are the crystal's own, and leave out the face's states in the gap.", "The cut leaves half of one plane on each side, and a face that ends in a whole plane can have very different values.", "The cut breaks 5.7 Ge–S (2.23 Å) bonds per nm², for the two new faces together.", "The slab is bare and stoichiometric. A learned potential (PET-OMat) chose its cut and starting positions, from which r²SCAN relaxed it, with its middle held. A reconstruction may have been missed.", "The remaining notes are on the crystal's structure and ground state.", "The gap in r²SCAN is typically 20 to 30% too narrow, by our tests."], "caution": "Some of these results are doubtful; see the notes after them.", "structure": {"cell": {"a": 5.616, "c": 8.853}, "sites": [["Ge", "2a", 0, 0, 0], ["Si", "2c", 0, 0.5, 0.25], ["S", "8g", 0.223, 0.2591, 0.1288]], "relaxed_in": "r²SCAN", "starting_structure": "a calculated one from the Alexandria database", "slab": {"atoms": 72, "thickness_A": 23.8, "surface_cell": {"a": 7.94, "b": 8.85, "gamma": 90.0}}}, "values": {"surface_energy_J_per_m2": 0.55, "ionisation_energy_eV": 6.75, "electron_affinity_eV": 3.96, "ionisation_energy_hse06_eV": 7.2, "electron_affinity_hse06_eV": 3.63, "gap_at_face_eV": 2.09, "filled_surface_states_above_valence_top_eV": 0.58, "empty_surface_states_below_conduction_bottom_eV": 0.12, "tensile_surface_stress_averaged_over_directions_N_per_m": 1.0, "outer_atoms_move_out_from_slab_middle_A": {"Ge": -1.14}}, "ground_state": {"method": "r²SCAN", "program": "dft", "energy_above_hull_meV_per_atom": 9, "magnetic_order": "none"}, "notes_on_the_results": {"notes": ["Relaxing forms new S–S bonds of 2.12 Å.", "It moves S atoms by up to 1.7 Å, so the values are of a face that has rearranged, and may no longer end as it was cut.", "Another cut of this face gives 0.6 J/m², as the mean of its two sides."]}, "run_times": {"this_property": ["The learned potential PET-OMat, first guess at the structure, which DFT may not use (6 atoms): 8 s on 4 vCPUs (AMD EPYC).", "The learned potential PET-OMat, screening and relaxations of candidate slabs, 3 runs (at most 128 atoms): from 57 s (1 face) to 3.3 min (13 faces) on 16 vCPUs, summing to 5.4 min.", "r²SCAN single point, 17 runs: from 11 s (48 atoms, 4 k-points, cell with vacuum) to 2.9 min (60 atoms, 60 k-points, cell with vacuum) on 16 vCPUs (AMD EPYC), summing to 13 min.", "r²SCAN single point, 8 runs: from 7 s (6 atoms, 112 k-points) to 50 s (48 atoms, 9 k-points, cell with vacuum) on 4 vCPUs, summing to 2.8 min.", "r²SCAN relaxation in a fixed cell, 2 runs (cell with vacuum): 56 s (24 atoms, 9 k-points, 9 steps) and 2.6 min (48 atoms, 6 k-points, 7 steps) on 4 vCPUs (Intel Xeon).", "r²SCAN relaxation in a fixed cell, 6 runs (cell with vacuum): from 26 s (36 atoms, 9 k-points, 4 steps) to 75 s (72 atoms, 9 k-points, 8 steps) on 16 vCPUs (AMD EPYC), summing to 4.9 min.", "r²SCAN single point with band energies, 4 runs (cell with vacuum): from 61 s (36 atoms, 16 k-points, bands at 38 k-points) to 92 s (60 atoms, 15 k-points, bands at 22 k-points) on 16 vCPUs (AMD EPYC), summing to 5.3 min.", "r²SCAN single point with band energies (6 atoms, 4×4×4 k-mesh, bands at 1 k-point): 5 s on 4 vCPUs (AMD EPYC).", "HSE06 single point with band energies (6 atoms, 4×4×4 k-mesh, bands at 2 k-points): 12 s on 16 vCPUs (Intel Xeon).", "HSE06 single point, 4 runs (cell with vacuum): from 3.6 min (24 atoms, 9 k-points) to 17 min (48 atoms, 4 k-points) on 16 vCPUs (AMD EPYC), summing to 32 min.", "Together these used 17 vCPU-hours.", "These runs were for 5 cuts of its faces together."]}}